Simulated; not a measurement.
{"formula": "La2YGaC", "space_group": "P4/mmm", "property": "plasma frequency and Fermi velocity", "method": {"name": "r²SCAN", "program": "The DFT code and BoltzTraP2 26.3.1", "known_error": "In our tests on 28 metals, its plasma frequencies missed the measured ones by 13% in the median and were mostly too high, most of all in the magnets Fe and FeSn, at 1.7 and 2.6 times the measured."}, "notes": ["BoltzTraP2 interpolated the bands from 2457 irreducible k-points. The sums over the Fermi surface are at 300 K, without spin–orbit coupling. The plasma frequency is Drude's, unscreened. All electrons are taken to have one mean free path λ, which isn't calculated. Correlations that make electrons heavier are left out."], "values": {"plasma_frequency_eV": 1.64, "rms_fermi_velocity_1e5_m_per_s": 2.58, "resistivity_times_mean_free_path_1e-16_ohm_m2": 51.9, "lowest_plasma_frequency_eV": 1.53, "highest_plasma_frequency_eV": 1.7, "resistivity_times_mean_free_path_along_best_axis_1e-16_ohm_m2": 50.4, "resistivity_times_mean_free_path_along_worst_axis_1e-16_ohm_m2": 55.2}, "structure": {"cell": {"a": 5.19, "c": 4.897}, "sites": [["La", "2e", 0, 0.5, 0.5], ["Y", "1a", 0, 0, 0], ["Ga", "1c", 0.5, 0.5, 0], ["C", "1b", 0, 0, 0.5]], "relaxed_in": "r²SCAN", "starting_structure": "a calculated one from the Alexandria database"}, "ground_state": {"method": "r²SCAN", "program": "dft", "energy_above_hull_meV_per_atom": 85, "magnetic_order": "none"}, "notes_on_the_results": {"notes": ["The plasma frequency is 1.70 eV in the ab plane and 1.53 along c, with a root mean square of 1.64. On their own k-mesh, these sums have 0.41 states per eV and atom at the Fermi level.", "The resistivity times λ is 50.4 × 10⁻¹⁶ Ω m² in the ab plane and 55.2 along c, with a harmonic mean of 51.9."]}, "run_times": {"this_property": ["r²SCAN single point with band energies, 6 runs (5 atoms, 320 k-points): from 12 s (bands at 150 k-points) to 18 s (bands at 320 k-points) on 4 vCPUs, summing to 85 s.", "r²SCAN single point with band energies, 3 runs (5 atoms, 320 k-points): from 9 s (bands at 384 k-points) to 18 s (bands at 2,457 k-points) on 16 vCPUs (AMD EPYC), summing to 40 s.", "BoltzTraP2, band interpolation and Boltzmann transport, 5 runs (5 atoms, 7 bands): from 3 s (70 irreducible k-points) to 39 s (2,457 irreducible k-points) on 4 vCPUs (Intel Xeon), summing to 57 s.", "Together these used 20 vCPU-minutes."]}}